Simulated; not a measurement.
{"formula": "Ba8ZnSn2", "space_group": "C2/m", "property": "relaxed structure and formation energy", "method": {"name": "r²SCAN", "program": "dft", "known_error": "On alloys and other crystals with few anions or none in our tests, it missed measured formation enthalpies by 0.05 eV per atom and volumes by 1.5% on average. Its competing phases and elements may have used any of our builds. Put on one zero, their energies agreed within 0.13 meV per atom in nine of ten, but about one magnetic run in fifty ended in another state."}, "notes": ["A learned potential took the relaxation's first steps, and DFT finished it. No distortion of lower symmetry was looked for, except any that an order of spins or orbitals brings, so the crystal may be unstable against one.", "The values with spin–orbit coupling rest on a further run, with no atom moved and the spins started along c. All the others leave it out.", "The hull is built from a list of measured and predicted phases of these elements, in the same method. Most of those were relaxed by a learned potential and then loosely by DFT, which in a few left the potential's cell as it was.", "The states at the Fermi level are averaged over about 0.1 eV.", "A label such as Ba1 counts that element's sites, in the structure's order.", "The formation energy is relative to bcc Ba, hcp Zn and grey Sn.", "Our list of phases has no other structure of this formula, so none was compared.", "r²SCAN puts grey tin, the reference for Sn, about 0.1 eV per atom too far below white tin, the metal (against the real difference in Mehl et al., arXiv:2010.07168). So a metal's formation energy can be about 0.1 eV too high for each Sn atom, as our fit to measured intermetallics also finds, with a wide scatter. That changes its energy above the hull only where elemental Sn is a competing phase.", "r²SCAN can give a metal moments that are too large, or that the real one lacks, and can choose the wrong order."], "structure": {"cell": {"a": 21.744, "b": 5.883, "c": 8.126, "beta": 103.39}, "sites": [["Ba", "4i", 0.0918, 0, 0.4415], ["Ba", "4i", 0.1589, 0, 0.9581], ["Ba", "4i", 0.2898, 0, 0.6934], ["Ba", "4i", 0.4684, 0, 0.2041], ["Zn", "2a", 0, 0, 0], ["Sn", "4i", 0.3076, 0, 0.2753]], "relaxed_in": "r²SCAN", "before_relaxation": {"source": "a calculated one from the Alexandria database", "space_group": "C2/m", "cell": {"a": 21.833, "b": 5.915, "c": 8.106, "beta": 105.3}, "sites": [["Ba", "4i", 0.094, 0, 0.4399], ["Ba", "4i", 0.1589, 0, 0.9567], ["Ba", "4i", 0.2913, 0, 0.6967], ["Ba", "4i", 0.4697, 0, 0.2081], ["Zn", "2a", 0, 0, 0], ["Sn", "4i", 0.3105, 0, 0.2782]]}}, "values": {"formation_energy_eV_per_atom": -0.418, "energy_above_hull_meV_per_atom": 42, "cohesive_energy_eV_per_atom": 2.63, "band_gap_eV": 0.0, "states_at_fermi_level_per_eV_per_atom": 0.37, "unenhanced_sommerfeld_coefficient_mJ_per_K2_per_mol_of_atoms": 0.87, "density_g_per_cm3": 4.6, "volume_Å3_per_atom": 45.97, "magnetic_order": "antiferromagnetic", "kind_of_order_is_decided_in_this_method": true, "net_moment_μB_per_formula_unit": 0.0, "formation_energy_with_spin_orbit_eV_per_atom": -0.419, "band_gap_with_spin_orbit_eV": 0.0, "states_at_fermi_level_with_spin_orbit_per_eV_per_atom": 0.37, "dimensions_of_bonding": 3, "is_polar": false, "nearest_neighbours_Å": {"Ba–Sn": 3.51, "Ba–Zn": 3.52}, "neighbours": {"Ba1": "1 Zn at 3.68 Å, 2 Sn at 4.05 Å and 10 Ba at 4.11 to 4.52 Å", "Ba2": "1 Zn at 3.55 Å, 3 Sn (1 at 3.64 and 2 at 3.66 Å) and 7 Ba at 3.95 to 4.50 Å", "Ba3": "3 Sn (1 at 3.51 and 2 at 3.67 Å) and 8 Ba at 3.95 to 4.36 Å", "Ba4": "2 Zn at 3.52 Å, 1 Sn at 3.67 Å and 7 Ba at 3.88 to 4.52 Å", "Zn": "8 Ba (4 at 3.52, 2 at 3.55 and 2 at 3.68 Å) [cube]", "Sn": "9 Ba at 3.51 to 4.05 Å [1 more Ba at 4.65 Å]"}, "lowest_mixture_of_other_formulas": [{"formula": "Ba2Sn", "space_group": "Pnma", "share_of_atoms": 0.545, "formation_energy_eV_per_atom": -0.769, "structure_is_from": "the Materials Project"}, {"formula": "Ba2Zn", "space_group": "I4/mmm", "share_of_atoms": 0.273, "formation_energy_eV_per_atom": -0.149, "structure_is_from": "the Materials Project"}, {"formula": "Ba", "share_of_atoms": 0.182}], "energy_above_that_mixture_meV_per_atom": 42}, "run_times": {"relaxation_and_ground_state": ["The learned potential PET-MAD, first guess at the structure, which DFT may not use (11 atoms): 12 s on 4 vCPUs (AMD EPYC).", "r²SCAN single point, 2 runs (11 atoms): 15 s (72 k-points, light settings) and 25 s (24 k-points, spin-polarised) on 4 vCPUs (AMD EPYC).", "r²SCAN single point, 9 runs (spin-polarised, light settings): from 16 s (11 atoms, 72 k-points) to 2.5 min (44 atoms, 24 k-points) on 16 vCPUs (AMD EPYC), summing to 6.3 min.", "r²SCAN relaxation, 3 runs (spin-polarised): from 38 s (11 atoms, 200 k-points, 2 steps) to 2.5 min (22 atoms, 100 k-points, 5 steps) on 16 vCPUs (AMD EPYC), summing to 4.0 min.", "r²SCAN single point with band energies (22 atoms, 100 k-points, bands at 92 k-points, spin-polarised): 2.7 min on 16 vCPUs (AMD EPYC).", "r²SCAN single point with density of states (22 atoms, 18 k-points, 144-point k-mesh for the density of states, spin-polarised): 56 s on 16 vCPUs (AMD EPYC).", "r²SCAN+SOC single point with density of states (22 atoms, 18 k-points, 144-point k-mesh for the density of states): 4.9 min on 16 vCPUs (Intel Xeon).", "Together these used 5.1 vCPU-hours."]}}